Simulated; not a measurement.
{"material": "amorphous Sr₀.₆Ta₀.₄O₁.₆ on Si", "family": "amorphous insulators on silicon, germanium and other cubic channels", "design": {"channel": "Si", "host": "Sr", "guest": "Ta", "share": 0.4, "nitrogen": 0}, "what": "one cell of amorphous Sr₀.₆Ta₀.₄O₁.₆", "formula": "Sr24Ta16O64", "method": "Quenched from the melt with the learned potential PET-MAD, which also gave the vibrations, and relaxed with its cell in r²SCAN (our DFT code). The gap with vibrations is from one snapshot, so its difference from the gap at rest is noisy. A gap is at Γ. It passes over one filled level for every 20 anions, and up to as many empty ones that are spread over fewer than ten atoms. The optical permittivity is from r²SCAN in VASP.", "check_against_measurements": {"summary": "This method failed its check, against internal photoemission from one group on 12 channels and photoemission from seven groups on silicon. Between channels, a change in the insulator's conduction edge over the channel's valence edge was 0.68 eV off (root mean square), where 0.5 was allowed and predicting no change gives 0.70. A change of insulator was 0.69 eV off for electrons, against 0.64, and 0.87 for holes, against 0.92. Without silica, both were about twice as far off as predicting no change. Against internal photoemission, the conduction edges of insulators other than silica lay 0.5 eV too low on silicon, on average, and 0.5 eV too high on germanium. Barriers for holes were 0.7 eV too high on average, and Al₂O₃'s and HfO₂'s on silicon 0.9 to 2.3 eV too high. Nine of the alloy channels weren't compared, SiGe among them. The channel's gap, which the barrier for electrons subtracts, is unchecked, as are the density, the permittivity and the bonds.", "properties": {}}, "caveats": ["By our own rule, a cell is partly crystallised if its cations' strongest Bragg peak is over half a perfect crystal's. Glassy ones have 0.15 to 0.4 of it, and some lie between.", "The hybrid's gaps of these glasses can miss those of real films by about 2 eV either way. Silica's is 9.9 eV against a measured 8.9 (Afanas'ev and Stesmans, 2000)."], "quench_ps": 13.8, "partly_crystallised": false, "density_g_cm3": 5.528, "optical_permittivity_zz": 3.131, "gap_ev": {"r2scan": 3.884, "hse06": 4.866, "dielectric_dependent_pbe0": 6.208, "dielectric_dependent_pbe0_with_vibrations": 6.055}, "cations": {"Sr": {"anions_around": 6.5, "median_bond_angstrom": 2.561}, "Ta": {"anions_around": 4.812, "median_bond_angstrom": 1.878}}, "largest_force_left_ev_angstrom": 0.032, "structure_from_learned_potential": {"lattice_angstrom": [[12.219, 0.0, 0.0], [0.0, 12.219, 0.0], [0.0, 0.0, 12.219]], "sites_fractional": [["O", 0.2296, 0.4473, 0.444], ["O", 0.7947, 0.4166, 0.2902], ["O", 0.6888, 0.2121, 0.3178], ["O", 0.9977, 0.7232, 0.4061], ["O", 0.7869, 0.7751, 0.9093], ["O", 0.337, 0.283, 0.1575], ["Ta", 0.6342, 0.8132, 0.9011], ["Ta", 0.9148, 0.4813, 0.6699], ["Sr", 0.5385, 0.6163, 0.2117], ["O", 0.6222, 0.8383, 0.7532], ["Sr", 0.256, 0.4649, 0.7514], ["O", 0.8003, 0.0664, 0.1072], ["O", 0.4271, 0.1594, 0.3426], ["Ta", 0.681, 0.3346, 0.2308], ["Ta", 0.7869, 0.2131, 0.7237], ["O", 0.5486, 0.4066, 0.2468], ["Sr", 0.4345, 0.8559, 0.6759], ["Ta", 0.599, 0.8327, 0.4325], ["O", 0.8611, 0.8394, 0.1305], ["O", 0.1184, 0.3015, 0.8662], ["Sr", 0.8701, 0.8594, 0.3343], ["Sr", 0.1848, 0.9279, 0.1204], ["Sr", 0.7648, 0.7264, 0.6736], ["O", 0.7042, 0.3187, 0.8045], ["O", 0.7232, 0.7481, 0.4772], ["O", 0.9277, 0.4761, 0.8399], ["Sr", 0.4347, 0.0227, 0.9504], ["O", 0.2224, 0.1085, 0.207], ["O", 0.9227, 0.1158, 0.6721], ["O", 0.0736, 0.2614, 0.4751], ["Sr", 0.1585, 0.6378, 0.3269], ["O", 0.3805, 0.5908, 0.0543], ["O", 0.8937, 0.0418, 0.442], ["O", 0.251, 0.6832, 0.5021], ["Ta", 0.9442, 0.081, 0.1526], ["O", 0.7307, 0.0863, 0.7817], ["Sr", 0.6842, 0.1547, 0.9674], ["O", 0.9256, 0.3198, 0.7134], ["O", 0.9642, 0.351, 0.0311], ["Sr", 0.1102, 0.0963, 0.3672], ["O", 0.5285, 0.7886, 0.305], ["O", 0.9167, 0.4343, 0.5187], ["O", 0.1636, 0.4839, 0.1345], ["Ta", 0.0863, 0.414, 0.4788], ["Sr", 0.1466, 0.2632, 0.0921], ["Sr", 0.8606, 0.2528, 0.4232], ["Sr", 0.5819, 0.4315, 0.6866], ["O", 0.53, 0.9355, 0.524], ["O", 0.9098, 0.8702, 0.639], ["O", 0.5092, 0.1518, 0.1029], ["Ta", 0.9507, 0.002, 0.5763], ["O", 0.7674, 0.5171, 0.6568], ["Sr", 0.3794, 0.3642, 0.3451], ["Ta", 0.2264, 0.5966, 0.055], ["O", 0.628, 0.6095, 0.8379], ["O", 0.4776, 0.2161, 0.8732], ["O", 0.6781, 0.9422, 0.3574], ["O", 0.5121, 0.2382, 0.6232], ["O", 0.6344, 0.7469, 0.0649], ["O", 0.618, 0.951, 0.9634], ["O", 0.9569, 0.6311, 0.6823], ["O", 0.0113, 0.9745, 0.241], ["Sr", 0.084, 0.7597, 0.5824], ["Sr", 0.9108, 0.9991, 0.8692], ["O", 0.3913, 0.9812, 0.1533], ["O", 0.0912, 0.4534, 0.6324], ["O", 0.4056, 0.5066, 0.6037], ["Ta", 0.3859, 0.6142, 0.4977], ["O", 0.4932, 0.7175, 0.5305], ["Sr", 0.5982, 0.94, 0.1746], ["Ta", 0.5016, 0.5963, 0.9262], ["O", 0.1827, 0.7188, 0.1334], ["Ta", 0.3817, 0.132, 0.2004], ["O", 0.979, 0.2072, 0.2336], ["O", 0.8839, 0.1999, 0.8812], ["O", 0.4333, 0.4839, 0.8504], ["O", 0.3926, 0.0422, 0.7418], ["Ta", 0.9719, 0.3269, 0.8827], ["O", 0.0971, 0.9939, 0.5421], ["O", 0.1731, 0.5893, 0.9134], ["Sr", 0.4769, 0.3422, 0.0348], ["O", 0.5803, 0.5202, 0.0331], ["Ta", 0.4202, 0.1914, 0.7335], ["O", 0.2292, 0.8267, 0.7179], ["O", 0.0357, 0.0789, 0.033], ["O", 0.7638, 0.6596, 0.2358], ["O", 0.263, 0.9423, 0.9426], ["O", 0.0313, 0.4865, 0.3526], ["Sr", 0.9512, 0.4725, 0.1752], ["Sr", 0.8452, 0.5911, 0.4106], ["Ta", 0.7868, 0.717, 0.0966], ["Sr", 0.5925, 0.1164, 0.4717], ["O", 0.1005, 0.0371, 0.7789], ["Sr", 0.1116, 0.2053, 0.68], ["O", 0.4787, 0.7541, 0.9054], ["O", 0.4048, 0.5655, 0.3553], ["O", 0.8721, 0.5999, 0.0392], ["O", 0.697, 0.321, 0.0791], ["Ta", 0.1691, 0.913, 0.8276], ["Sr", 0.9835, 0.6648, 0.8847], ["O", 0.2942, 0.2724, 0.7117], ["Sr", 0.746, 0.4679, 0.9387], ["O", 0.0499, 0.8465, 0.8927], ["O", 0.7393, 0.2266, 0.5795]]}, "structure_after_r2scan": {"lattice_angstrom": [[12.015, -0.079, -0.131], [-0.079, 12.218, 0.049], [-0.131, 0.049, 12.324]], "sites_fractional": [["O", 0.2344, 0.4671, 0.4524], ["O", 0.789, 0.4184, 0.2797], ["O", 0.6833, 0.2131, 0.3169], ["O", 0.995, 0.7015, 0.4103], ["O", 0.7901, 0.7999, 0.9216], ["O", 0.3264, 0.2806, 0.1529], ["Ta", 0.633, 0.8288, 0.9043], ["Ta", 0.9154, 0.4814, 0.6648], ["Sr", 0.542, 0.6225, 0.2105], ["O", 0.6272, 0.8398, 0.7555], ["Sr", 0.2564, 0.4644, 0.7574], ["O", 0.7868, 0.0609, 0.1131], ["O", 0.422, 0.169, 0.3465], ["Ta", 0.6723, 0.3321, 0.2249], ["Ta", 0.7922, 0.2083, 0.7235], ["O", 0.5404, 0.4066, 0.2396], ["Sr", 0.4381, 0.8611, 0.6692], ["Ta", 0.5929, 0.8326, 0.4263], ["O", 0.8735, 0.8618, 0.1356], ["O", 0.1225, 0.3102, 0.8756], ["Sr", 0.8707, 0.8451, 0.3525], ["Sr", 0.1897, 0.9186, 0.134], ["Sr", 0.7544, 0.7211, 0.661], ["O", 0.7153, 0.319, 0.8002], ["O", 0.7133, 0.7373, 0.4655], ["O", 0.9231, 0.4787, 0.831], ["Sr", 0.4143, 0.0286, 0.9587], ["O", 0.2183, 0.1052, 0.2119], ["O", 0.926, 0.0984, 0.6888], ["O", 0.0902, 0.2629, 0.4787], ["Sr", 0.155, 0.6344, 0.3278], ["O", 0.3853, 0.59, 0.0558], ["O", 0.9015, 0.0578, 0.4391], ["O", 0.2523, 0.6936, 0.4951], ["Ta", 0.9352, 0.0459, 0.1625], ["O", 0.7287, 0.0857, 0.7851], ["Sr", 0.6816, 0.1579, 0.9651], ["O", 0.9327, 0.3169, 0.7127], ["O", 0.9512, 0.3659, 0.0252], ["Sr", 0.112, 0.0905, 0.3738], ["O", 0.5209, 0.7963, 0.2976], ["O", 0.9215, 0.4285, 0.515], ["O", 0.1674, 0.4799, 0.1358], ["Ta", 0.09, 0.4153, 0.4806], ["Sr", 0.1271, 0.2528, 0.1015], ["Sr", 0.8648, 0.2546, 0.4099], ["Sr", 0.582, 0.4336, 0.6912], ["O", 0.5263, 0.9377, 0.5153], ["O", 0.8909, 0.8612, 0.5903], ["O", 0.5071, 0.1588, 0.1107], ["Ta", 0.9426, 0.0024, 0.5725], ["O", 0.7658, 0.5137, 0.6342], ["Sr", 0.3656, 0.3735, 0.3328], ["Ta", 0.2286, 0.5944, 0.0569], ["O", 0.6312, 0.5917, 0.8297], ["O", 0.4795, 0.2171, 0.8784], ["O", 0.6838, 0.9404, 0.36], ["O", 0.5191, 0.235, 0.6315], ["O", 0.6411, 0.7646, 0.0691], ["O", 0.6006, 0.9642, 0.9596], ["O", 0.951, 0.6328, 0.6786], ["O", 0.0196, 0.9562, 0.2622], ["Sr", 0.0832, 0.7602, 0.5826], ["Sr", 0.9128, 0.9984, 0.8772], ["O", 0.3893, 0.986, 0.1573], ["O", 0.0908, 0.462, 0.6329], ["O", 0.4037, 0.5169, 0.6165], ["Ta", 0.3822, 0.6131, 0.4994], ["O", 0.493, 0.7188, 0.5286], ["Sr", 0.6035, 0.9577, 0.1763], ["Ta", 0.5101, 0.5931, 0.9242], ["O", 0.1798, 0.7124, 0.136], ["Ta", 0.378, 0.1363, 0.205], ["O", 0.975, 0.179, 0.2313], ["O", 0.8927, 0.1982, 0.8832], ["O", 0.4323, 0.4765, 0.8614], ["O", 0.3918, 0.0408, 0.749], ["Ta", 0.9727, 0.3312, 0.8804], ["O", 0.0928, 0.9897, 0.5543], ["O", 0.1723, 0.59, 0.916], ["Sr", 0.4681, 0.3468, 0.0345], ["O", 0.5923, 0.53, 0.0365], ["Ta", 0.4236, 0.1899, 0.7385], ["O", 0.2397, 0.8346, 0.7078], ["O", 0.0273, 0.0491, 0.0451], ["O", 0.7796, 0.6717, 0.2304], ["O", 0.2582, 0.9032, 0.9506], ["O", 0.034, 0.4677, 0.3453], ["Sr", 0.9487, 0.4882, 0.1706], ["Sr", 0.8341, 0.5792, 0.4102], ["Ta", 0.7968, 0.7377, 0.094], ["Sr", 0.5911, 0.1205, 0.474], ["O", 0.1372, 0.0538, 0.8034], ["Sr", 0.1128, 0.2024, 0.6856], ["O", 0.4877, 0.7493, 0.9039], ["O", 0.4153, 0.5658, 0.3602], ["O", 0.8755, 0.6182, 0.0343], ["O", 0.6886, 0.3215, 0.075], ["Ta", 0.1776, 0.9111, 0.8207], ["Sr", 0.9864, 0.6654, 0.8779], ["O", 0.298, 0.2731, 0.7144], ["Sr", 0.7534, 0.465, 0.9457], ["O", 0.0376, 0.8469, 0.8368], ["O", 0.7521, 0.215, 0.577]]}, "run_times": ["r²SCAN and HSE06 on the channel's crystal in our DFT code (8 atoms): 26 s on 16 vCPUs (Intel Xeon).", "melt, quench and vibrations of the glass with PET-MAD, 6 runs (104 atoms): 2,223 to 2,954 s each on 4 vCPUs (AMD EPYC).", "r²SCAN relaxation of the glass in our DFT code, 6 runs (104 atoms): 167 to 684 s each on 16 vCPUs (AMD EPYC).", "levels of the glass in our DFT code, once with HSE06 and twice with dielectric-dependent PBE0, 6 runs (104 atoms): 292 to 450 s each on 16 vCPUs (AMD EPYC).", "melt and quench of the insulator on the channel with PET-MAD, 10 runs (208 atoms): 843 to 2,215 s each on 16 vCPUs (AMD EPYC, Intel Xeon).", "r²SCAN relaxation of the stack in our DFT code, 10 runs (208 atoms): 135 to 441 s each on 16 vCPUs (AMD EPYC, Intel Xeon)."]}